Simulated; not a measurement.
{"formula": "MnAl2I4Br4", "space_group": "C2/m", "property": "altermagnetism and spin splitting", "method": {"name": "r²SCAN+U+rVV10 (U = 1.7 eV on Mn)", "program": "dft", "known_error": "Its classing of a given order agreed with a second analysis for all 137 antiferromagnets in our tests, so it is as sure as the calculated order and structure."}, "notes": ["These values belong to the calculated collinear order, which may well not be the real one, and another order would have others.", "The values leave out spin–orbit coupling.", "The remaining notes are on the crystal's structure and ground state.", "In our tests on five chlorides and bromides, the gap in r²SCAN with a U was up to 1.5 eV too narrow.", "r²SCAN+U+rVV10 can choose the wrong magnetic order, or give one to a crystal that really has none."], "caution": "The crystal's structure or ground state is in some doubt; see the notes after the results.", "values": {"is_altermagnet": false, "largest_spin_moment_within_a_sphere_μB": 4.59}, "structure": {"cell": {"a": 13.934, "b": 8.36, "c": 6.607, "beta": 95.27}, "sites": [["Mn", "2a", 0, 0, 0], ["Al", "4i", 0.1796, 0, 0.6256], ["I", "8j", 0.0925, 0.2396, 0.7696], ["Br", "4i", 0.1651, 0, 0.271], ["Br", "4i", 0.3399, 0, 0.724]], "relaxed_in": "r²SCAN+U+rVV10 (U = 1.7 eV on Mn)", "starting_structure": "a calculated one from the Open Quantum Materials Database"}, "ground_state": {"method": "r²SCAN+U+rVV10", "program": "dft", "energy_above_hull_meV_per_atom": 9, "magnetic_order": "antiferromagnetic"}, "notes_on_the_results": {"notes": ["In the calculated order, spins are opposed in all of the Mn–Mn pairs at 6.61 Å and in half at 8.12 Å. The real crystal's pattern can be another.", "It isn't an altermagnet, since a translation takes one spin's atoms to the other's, which makes the two spins' bands the same at every k-point. None of the orders that were searched is one.", "The remaining notes are on the crystal's structure and ground state.", "The crystal's relaxation moved far from the starting structure."]}}